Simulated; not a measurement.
{"series": "Core levels after adsorption of CO on amorphous Al₂O₃", "what_changes": "how the surface is ended", "about": "These values are gathered from the members' own records, and the series may have further members that aren't given here. A pair of members is compared in the methods that have both. The methods disagree on it if two put it in opposite orders, each by more than any stated margin, and it's otherwise too close to tell if one is within that margin. Signs are counted likewise. A percentage is null where the mean size is within the margin. Agreement between methods doesn't show that they're right.", "quantities": [{"quantity": "O 1s binding energy from the clean face's vacuum level, in eV", "methods_and_checks": ["Plane-wave PAW DFT in VASP 6.6.1, as the difference of total energies with and without a core hole, corrected on a surface for the hole's periodic images. Each functional takes the same structure, which r²SCAN+rVV10 in our DFT code relaxed, mostly from a learned potential's proposal. Each element's binding energies are tied to one measured line, so the functionals' agreement on their size shows little, and it's their changes between members that test them. The runs have a frozen core, and on our test molecules r²SCAN's 2p shifts of Al, Si, P and S were on average 6 to 7% larger than all-electron PySCF's, by up to 0.6 eV, and some metals' were off by as large a share or more. A small shift whose initial- and final-state parts nearly cancel can be off by a larger one. A member with unlike atoms of an element gives the sort that its note names. Unless the quantity names an element, that atom can be of another element from one member to the next, as the one that binds comes first. Outside metals each face has its own zero, its vacuum level, so a change of binding energy between faces includes that of their potentials, and spectra wouldn't show it as it stands. Members can differ in their site and coverage, and their own records have the known errors."], "members": [{"member": "bare amorphous Al₂O₃", "note": "1s of O in CO, bonded to C; its own record has a doubt. Its energy was slow to settle, probably as electrons drifted into a level that the hole pulls down, so every functional's value may include some or all of that transfer. Its values, but for PBEsol's, are from a second start, which stops sooner, with less transfer of electrons, and where a transfer is real the first may be the better.", "HSE06": 541.93, "PBEsol": 541.41}, {"member": "amorphous Al₂O₃ with 7.2 F per nm²", "note": "1s of O in CO, bonded to C; its own record has a doubt; its sort is unchecked against measurements. Its energy was slow to settle, probably as electrons drifted into a level that the hole pulls down, so every functional's value may include some or all of that transfer. Its values, but for PBEsol's, are from a second start, which stops sooner, with less transfer of electrons, and where a transfer is real the first may be the better.", "HSE06": 543.07, "PBEsol": 542.58}]}, {"quantity": "shift from free CO's O bonded to C, in eV", "methods_and_checks": ["Plane-wave PAW DFT in VASP 6.6.1, as the difference of total energies with and without a core hole, corrected on a surface for the hole's periodic images. Each functional takes the same structure, which r²SCAN+rVV10 in our DFT code relaxed, mostly from a learned potential's proposal. Each element's binding energies are tied to one measured line, so the functionals' agreement on their size shows little, and it's their changes between members that test them. The runs have a frozen core, and on our test molecules r²SCAN's 2p shifts of Al, Si, P and S were on average 6 to 7% larger than all-electron PySCF's, by up to 0.6 eV, and some metals' were off by as large a share or more. A small shift whose initial- and final-state parts nearly cancel can be off by a larger one. A member with unlike atoms of an element gives the sort that its note names. Unless the quantity names an element, that atom can be of another element from one member to the next, as the one that binds comes first. Outside metals each face has its own zero, its vacuum level, so a change of binding energy between faces includes that of their potentials, and spectra wouldn't show it as it stands. Members can differ in their site and coverage, and their own records have the known errors."], "members": [{"member": "bare amorphous Al₂O₃", "note": "1s of O in CO, bonded to C; counted from free CO's O bonded to C; its own record has a doubt. Its energy was slow to settle, probably as electrons drifted into a level that the hole pulls down, so every functional's value may include some or all of that transfer. Its values, but for PBEsol's, are from a second start, which stops sooner, with less transfer of electrons, and where a transfer is real the first may be the better.", "HSE06": -0.68, "PBEsol": -1.33}, {"member": "amorphous Al₂O₃ with 7.2 F per nm²", "note": "1s of O in CO, bonded to C; counted from free CO's O bonded to C; its own record has a doubt; its sort is unchecked against measurements. Its energy was slow to settle, probably as electrons drifted into a level that the hole pulls down, so every functional's value may include some or all of that transfer. Its values, but for PBEsol's, are from a second start, which stops sooner, with less transfer of electrons, and where a transfer is real the first may be the better.", "HSE06": 0.46, "PBEsol": -0.16}]}, {"quantity": "shift from the substrate's own line, of a surface atom that the species has changed, in eV", "methods_and_checks": ["Plane-wave PAW DFT in VASP 6.6.1, as the difference of total energies with and without a core hole, corrected on a surface for the hole's periodic images. Each functional takes the same structure, which r²SCAN+rVV10 in our DFT code relaxed, mostly from a learned potential's proposal. Each element's binding energies are tied to one measured line, so the functionals' agreement on their size shows little, and it's their changes between members that test them. The runs have a frozen core, and on our test molecules r²SCAN's 2p shifts of Al, Si, P and S were on average 6 to 7% larger than all-electron PySCF's, by up to 0.6 eV, and some metals' were off by as large a share or more. A small shift whose initial- and final-state parts nearly cancel can be off by a larger one. A member with unlike atoms of an element gives the sort that its note names. Unless the quantity names an element, that atom can be of another element from one member to the next, as the one that binds comes first. Outside metals each face has its own zero, its vacuum level, so a change of binding energy between faces includes that of their potentials, and spectra wouldn't show it as it stands. Members can differ in their site and coverage, and their own records have the known errors."], "members": [{"member": "bare amorphous Al₂O₃", "note": "2p3/2 of surface Al bonded to 3 O, and to C of the species", "r²SCAN": -0.24, "HSE06": -0.21, "PBEsol": -0.18}, {"member": "amorphous Al₂O₃ with 7.2 F per nm²", "note": "2p3/2 of surface Al bonded to F and 4 O, and to C of the species; its sort is unchecked against measurements", "r²SCAN": 0.83, "HSE06": 0.8, "PBEsol": 0.74}], "agreement": {"margin": 0.1, "all methods": {"on_each_member's_sign": {"agree": 2, "disagree": 0}, "on_each_pair's_order": {"agree": 1, "disagree": 0}}, "HSE06 against r²SCAN": {"on_each_member's_sign": {"agree": 2, "disagree": 0}, "on_each_pair's_order": {"agree": 1, "disagree": 0}, "mean_difference": 0.0, "mean_absolute_difference_as_percent_of_the_mean_size": 5.6, "mean_absolute_difference_in_changes_between_members_as_percent_of_their_mean_size": 5.6}, "PBEsol against r²SCAN": {"on_each_member's_sign": {"agree": 2, "disagree": 0}, "on_each_pair's_order": {"agree": 1, "disagree": 0}, "mean_difference": -0.015, "mean_absolute_difference_as_percent_of_the_mean_size": 14.0, "mean_absolute_difference_in_changes_between_members_as_percent_of_their_mean_size": 14.0}}}]}